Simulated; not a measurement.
{"formula": "Y3ScIn4", "space_group": "P4/mmm", "property": "Bader charges", "method": {"name": "r²SCAN, with Bader's analysis of the density", "program": "our DFT code", "known_error": "In our tests on over 100 crystals, our DFT code's and VASP's mean charges of an element differed by 0.01 e in the median, and by about 0.3 e at most, in perchlorates, where our DFT code's match a calculation with all the electrons."}, "notes": ["Sites are numbered by element in the order of the structure's list, and are given only where an element's atoms differ by 0.05 e or more.", "A Bader charge is not an oxidation state: in a salt it's usually smaller, and in an alloy it also counts how the atoms share the space.", "Our own script averages the atoms' charges, and gives any maximum of the density on a bond between two like atoms of a non-metal or metalloid to those atoms.", "Electrons between the atoms, as in an electride, count as an atom's unless the density has a maximum there.", "The remaining notes are on the crystal's structure and ground state.", "Another structure of this formula, one from Alexandria in space group P4/mmm too, with much the same sites, lies 6 meV per atom below the crystal."], "caution": "The crystal's structure or ground state is in some doubt; see the notes after the results.", "structure": {"cell": {"a": 3.666, "c": 15.133}, "sites": [["Y", "1a", 0, 0, 0], ["Y", "2g", 0, 0, 0.2595], ["Sc", "1b", 0, 0, 0.5], ["In", "2h", 0.5, 0.5, 0.1302], ["In", "2h", 0.5, 0.5, 0.3895]], "relaxed_in": "r²SCAN", "starting_structure": "a calculated one from the Alexandria database"}, "values": {"mean_charges_e": {"Y": 1.38, "Sc": 1.34, "In": -1.37}, "charges_of_unlike_sites_e": {"In1": -1.4, "In2": -1.34}, "mean_basin_volumes_Å3": {"Y": 18.6, "Sc": 13.7, "In": 33.5}}, "ground_state": {"method": "r²SCAN", "program": "our DFT code", "energy_above_hull_meV_per_atom": 27, "magnetic_order": "none"}, "notes_on_the_results": {"notes": ["The remaining notes are on the crystal's structure and ground state.", "Started from a learned potential's guess instead, DFT relaxes the crystal into another form, with space group P4/mmm and 25.28 Å³ per atom, which is 8 meV per atom lower."]}, "run_times": {"this_property": ["Our DFT code, r²SCAN single point with Bader charges (8 atoms, 484 k-points): 18 s on 4 vCPUs (AMD EPYC)."]}}